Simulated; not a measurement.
{"formula": "ScPt3", "space_group": "Pm-3m", "property": "relaxed structure and ground state", "method": {"name": "PBEsol", "program": "VASP 6.6.1", "in_general": "The crystal is relaxed with density functional theory in VASP, a plane-wave PAW code, using PBEsol, a GGA functional, with spin. DFT starts from a learned potential's guess (PET-MAD or PET-OMat) where that lies near the starting structure, and from the starting structure too where the guess goes far. A few collinear magnetic orders are tried wherever a moment survives, and the relaxation keeps the starting symmetry unless such an order lowers it. All this is at 0 K, for perfectly ordered crystals, without zero-point energy, spin–orbit coupling, a Hubbard U or long-range dispersion forces. VASP gives the energies, forces and stresses, and our own optimiser moves the atoms and the cell, with the stress corrected for the finite cutoff."}, "structure": {"cell": {"a": 3.951}, "sites": [["Sc", "1a", 0, 0, 0], ["Pt", "3c", 0, 0.5, 0.5]], "relaxed_in": "PBEsol", "starting_structure": "a measured one from the Crystallography Open Database", "before_relaxation": {"space_group": "Pm-3m", "cell": {"a": 3.954}, "sites": [["Sc", "1a", 0, 0, 0], ["Pt", "3c", 0, 0.5, 0.5]]}}, "values": {"volume_Å3_per_atom": 15.42, "density_g_per_cm3": 16.96, "formation_energy_eV_per_atom": -1.068, "band_gap_eV": 0.0, "magnetic_order": "none"}, "measured": ["Measured at an unlisted temperature: a = 3.954 Å (Bronger, Journal of the Less-Common Metals 12, 63, 1967; COD 1523300). The relaxed volume is 0.2% smaller."], "notes_on_the_results": {"notes": ["Relaxed ScPt₃: space group Pm-3m, 4 atoms in the primitive cell, 15.42 Å³ per atom, 16.96 g/cm³", "Neighbours: Sc has 12 Pt at 2.79 Å [cuboctahedron]. Pt has 4 Sc at 2.79 Å and 8 Pt at 2.79 Å [cuboctahedron]. The shortest Sc–Sc distance is 3.95 Å.", "Formation energy: −1.068 eV per atom, from hcp Sc (space group P6_3/mmc) and fcc Pt (space group Fm-3m).", "Magnetism: no moments. No lower state came from starting with parallel spins.", "Band gap (PBEsol): none, so it is a metal. The density of states at the Fermi level, averaged over about 0.1 eV, is 0.72 per eV per atom."]}, "run_times": {"this_calculation": ["VASP, PBEsol single point, 3 runs (4 atoms, light settings): from 14 s (500 k-points) to 24 s (500 k-points, spin-polarised) on 16 vCPUs (AMD EPYC), summing to 56 s.", "The learned potential PET-OMat, finite-difference Hessian to precondition DFT's relaxation, 2 runs (4 atoms): 8 to 9 s each on 4 vCPUs.", "VASP, PBEsol relaxation, 2 runs (4 atoms, 3 steps): 31 s (500 k-points) and 40 s (2,048 k-points) on 16 vCPUs.", "VASP, PBEsol single point with band energies (4 atoms, 686 k-points, bands at 100 k-points): 25 s on 16 vCPUs (AMD EPYC).", "Together these used 42 vCPU-minutes."]}}